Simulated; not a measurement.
{"material": "LaScO₃/PbZrO₃ on PbSnO₃(001)", "family": "junctions of perovskite oxides", "design": {"substrate": "PbSnO3", "face": "001", "first": "LaScO3", "second": "PbZrO3"}, "junction": "LaScO₃/PbZrO₃ on PbSnO₃(001)", "structure": "perovskite", "substrate": "PbSnO₃", "face": "(001)", "method": {"program": "dft", "version": "0.2.0 for most permittivities and relaxations of superlattices", "settings": "PAW at 520 eV. Each layer is relaxed in r²SCAN as a strained bulk crystal. Its band edges are those of a dielectric-dependent hybrid, which is PBE0 with its share of exact exchange set once to the inverse of the layer's electronic permittivity in r²SCAN. r²SCAN adds the shifts from a finer k-mesh and from spin–orbit coupling. The potentials at the atoms of an r²SCAN superlattice line up the two layers, whose middles are held while the interfaces relax, and the barriers are the mean of its two interfaces'."}, "check_against_measurements": {"summary": "The barrier for holes was compared with five measured junctions (Schafranek et al., 2011; Treske et al., 2015; Baniecki et al., 2017; Kim et al., 2019; Hoffmann et al., 2026), which are too few for a verdict. Two of the five are photoemission values that their authors think 0.3 and 0.4 eV too small, and two more junctions were left out since laboratories disagree. Its mean error was 0.58 eV in a value, more than the measured values' mean size of 0.34 eV, and 0.43 eV in a change between two junctions, which beats predicting no change (0.73 eV) only through one of the five. Two barriers calculated as 1.1 eV were measured as 0.16 and 0.30 eV, and one calculated as −0.54 eV as 0.15 eV. HSE06, which hadn't been chosen beforehand, did better on the same five, with 0.37 eV in a value and 0.16 eV in a change. The barrier for electrons did worse than predicting no change, with a mean error of 1.2 eV on six junctions, whose values were derived from valence offsets and gaps, or from tunnelling fits that their authors call underestimates (Kim et al., 2017 and 2019; Cho et al., 2021). Alloys and the gaps are unchecked.", "properties": {"barrier for holes": {"bar": "missed, with too few cases, an error in a change of 0.43 eV, against a bar of 0.35 and 0.73 for predicting no change, and an error in a value of 0.58 eV, against a bar of 0.17", "least_change_taken_as_resolved": "0.75 eV"}}, "failed": {"barrier for electrons": "an error in a change of 0.83 eV, against a bar of 0.13 and 0.27 for predicting no change"}}, "warnings": "An alloy is one small ordered cell, the interfaces are undoped, and the atoms don't vibrate. Whether a layer could be grown, or would relax its strain, separate or take another structure, is untested. Each bulk layer keeps a centre of inversion, so a ferroelectric is calculated unpolarised. The superlattice's free planes can polarise. In five junctions with a titanate, barring their moves in the plane changed the r²SCAN line-up by up to 0.05 eV. Relaxed in the DFT code's r²SCAN, eleven alloys' lattice constants lay from 0.1% below to 0.8% above the interpolated ones, so an alloy's strains can be out by that much. Two B cations in equal amounts are in rock-salt order, whose gap may be far from a random alloy's. The layers share an AO plane at one interface and a BO₂ plane at the other, and the barriers are the mean of the two. Those planes leave no charge even where the cations' valences differ, so any electron gas is left out.", "definitions": "The barrier for electrons is the second layer's conduction edge less the first's, and that for holes is the first's valence edge less the second's. Of the four methods, the last is the result, and the only one that the check against measurements speaks of. The substrate only sets the lattice in the plane. Strain is positive under tension, against a lattice that in an alloy is interpolated linearly between calculated ones.", "barriers_from_the_first_layer_into_the_second_eV": {"r²SCAN": {"electrons": -0.84, "holes": -0.43}, "HSE06": {"electrons": -1.352, "holes": -0.687}, "dielectric-dependent hybrid": {"electrons": -1.442, "holes": -0.871}, "that hybrid with spin–orbit coupling": {"electrons": -1.824, "holes": -0.851}}, "calculated_alignment": "straddling (type I)", "layers": [{"material": "LaScO₃", "is_an_ordered_model_of_an_alloy": false, "strains_along_the_cell_vectors_in_the_plane_percent": [0.45, 0.45], "principal_strains_in_the_plane_percent": [0.45, 0.45], "strain_along_the_growth_percent": -0.48, "mean_bonds_A": {"Sc–O": 2.109}, "mean_B_O_B_angles_degrees": {"in the plane": 149.5, "across the plane": 146.9}, "electronic_permittivity_r2scan": 4.63, "share_of_exact_exchange": 0.216, "orbitals_of_the_edges_r2scan": {"valence": {"O 2p": 0.959, "La 5p": 0.011, "La 5d": 0.019, "La 4f": 0.006}, "conduction": {"O 2p": 0.021, "Sc 3d": 0.629, "La 5d": 0.097, "La 4f": 0.251}}, "gap_eV": {"r²SCAN": 4.422, "HSE06": 5.76, "dielectric-dependent hybrid": 6.156, "that hybrid with spin–orbit coupling": 6.15}, "structure_before_relaxing_A": {"symbols": ["O", "O", "O", "O", "O", "O", "O", "O", "O", "O", "O", "O", "Sc", "Sc", "Sc", "Sc", "La", "La", "La", "La"], "cell": [[5.759, 0.0, 0.0], [0.0, 5.759, 0.0], [0.0, 0.0, 8.08502]], "positions": [[1.295775, 1.583725, -0.202143], [4.175275, 1.295775, 0.202143], [1.583725, 4.463225, -0.202143], [4.463225, 4.175275, 0.202143], [0.287926, 0.0, 2.021255], [2.591574, 2.8795, 2.021255], [1.295775, 1.583725, 4.244653], [4.175275, 1.295775, 3.840367], [1.583725, 4.463225, 4.244653], [4.463225, 4.175275, 3.840367], [-0.287926, 0.0, 6.063765], [3.167426, 2.8795, 6.063765], [0.0, 0.0, 0.0], [2.8795, 2.8795, 0.0], [0.0, 0.0, 4.04251], [2.8795, 2.8795, 4.04251], [2.8795, 0.0, 2.021255], [0.0, 2.8795, 2.021255], [2.8795, 0.0, 6.063765], [0.0, 2.8795, 6.063765]]}, "structure_after_relaxing_A": {"symbols": ["O", "O", "O", "O", "O", "O", "O", "O", "O", "O", "O", "O", "Sc", "Sc", "Sc", "Sc", "La", "La", "La", "La"], "cell": [[5.759, 0.0, 0.0], [0.0, 5.759, 0.0], [0.0, 0.0, 8.068466]], "positions": [[1.187684, 1.699473, 7.646328], [4.067184, 1.180027, 0.422139], [1.691816, 4.578973, 7.646328], [4.571316, 4.059527, 0.422139], [0.571064, 0.181458, 2.017117], [2.308436, 3.060958, 2.017117], [1.187684, 1.699473, 4.456372], [4.067184, 1.180027, 3.612094], [1.691816, 4.578973, 4.456372], [4.571316, 4.059527, 3.612094], [5.187936, -0.181458, 6.05135], [3.450564, 2.698042, 6.05135], [0.0, 0.0, 0.0], [2.8795, 2.8795, 0.0], [0.0, 0.0, 4.034233], [2.8795, 2.8795, 4.034233], [2.932813, -0.233683, 2.017117], [-0.053313, 2.645817, 2.017117], [2.826187, 0.233683, 6.05135], [0.053313, 3.113183, 6.05135]]}}, {"material": "PbZrO₃", "is_an_ordered_model_of_an_alloy": false, "strains_along_the_cell_vectors_in_the_plane_percent": [-1.49, -1.49], "principal_strains_in_the_plane_percent": [-1.49, -1.49], "strain_along_the_growth_percent": 1.35, "mean_bonds_A": {"Zr–O": 2.099}, "mean_B_O_B_angles_degrees": {"in the plane": 155.2, "across the plane": 159.9}, "electronic_permittivity_r2scan": 5.94, "share_of_exact_exchange": 0.168, "orbitals_of_the_edges_r2scan": {"valence": {"O 2p": 0.758, "Pb 6s": 0.233}, "conduction": {"O 2s": 0.146, "O 2p": 0.091, "Zr 4s": 0.011, "Zr 5s": 0.012, "Zr 4d": 0.056, "Pb 6p": 0.683}}, "gap_eV": {"r²SCAN": 3.152, "HSE06": 3.721, "dielectric-dependent hybrid": 3.843, "that hybrid with spin–orbit coupling": 3.475}, "structure_before_relaxing_A": {"symbols": ["O", "O", "O", "O", "O", "O", "O", "O", "O", "O", "O", "O", "Zr", "Zr", "Zr", "Zr", "Pb", "Pb", "Pb", "Pb"], "cell": [[5.759, 0.0, 0.0], [0.0, 5.759, 0.0], [0.0, 0.0, 8.341708]], "positions": [[1.295775, 1.583725, -0.208555], [4.175275, 1.295775, 0.208555], [1.583725, 4.463225, -0.208555], [4.463225, 4.175275, 0.208555], [0.287933, 0.0, 2.085427], [2.591567, 2.8795, 2.085427], [1.295775, 1.583725, 4.379409], [4.175275, 1.295775, 3.962299], [1.583725, 4.463225, 4.379409], [4.463225, 4.175275, 3.962299], [-0.287933, 0.0, 6.256281], [3.167433, 2.8795, 6.256281], [0.0, 0.0, 0.0], [2.8795, 2.8795, 0.0], [0.0, 0.0, 4.170854], [2.8795, 2.8795, 4.170854], [2.8795, 0.0, 2.085427], [0.0, 2.8795, 2.085427], [2.8795, 0.0, 6.256281], [0.0, 2.8795, 6.256281]]}, "structure_after_relaxing_A": {"symbols": ["O", "O", "O", "O", "O", "O", "O", "O", "O", "O", "O", "O", "Zr", "Zr", "Zr", "Zr", "Pb", "Pb", "Pb", "Pb"], "cell": [[5.759, 0.0, 0.0], [0.0, 5.759, 0.0], [0.0, 0.0, 8.378764]], "positions": [[1.181313, 1.696315, 8.117181], [4.060813, 1.183185, 0.261583], [1.698187, 4.575815, 8.117181], [4.577687, 4.062685, 0.261583], [0.366795, 0.053518, 2.094691], [2.512705, 2.933018, 2.094691], [1.181313, 1.696315, 4.450965], [4.060813, 1.183185, 3.927799], [1.698187, 4.575815, 4.450965], [4.577687, 4.062685, 3.927799], [5.392205, -0.053518, 6.284073], [3.246295, 2.825982, 6.284073], [0.0, -0.0, -0.0], [2.8795, 2.8795, -0.0], [0.0, -0.0, 4.189382], [2.8795, 2.8795, 4.189382], [2.877151, -0.098414, 2.094691], [0.002349, 2.781086, 2.094691], [2.881849, 0.098414, 6.284073], [-0.002349, 2.977914, 6.284073]]}}], "superlattice": {"thicknesses_A": {"LaScO₃": 22.2, "PbZrO₃": 27.2}, "atoms_held": [1, 3, 6, 8, 11, 14, 17, 20, 23, 26, 29, 31, 34, 36, 39, 42, 45, 48, 51, 53, 56, 59, 63, 66, 70, 73, 76, 79, 82, 85, 89, 92, 95, 98, 102, 105, 108, 111, 115, 118], "structure_before_relaxing_A": {"symbols": ["O", "O", "O", "O", "O", "O", "O", "O", "O", "O", "O", "O", "O", "O", "O", "O", "O", "O", "O", "O", "O", "O", "O", "O", "O", "O", "O", "O", "O", "O", "O", "O", "O", "Sc", "Sc", "Sc", "Sc", "Sc", "Sc", "Sc", "Sc", "Sc", "Sc", "Sc", "La", "La", "La", "La", "La", "La", "La", "La", "La", "La", "La", "O", "O", "O", "O", "O", "O", "O", "O", "O", "O", "O", "O", "O", "O", "O", "O", "O", "O", "O", "O", "O", "O", "O", "O", "O", "O", "O", "O", "O", "O", "O", "O", "O", "O", "O", "O", "O", "O", "O", "Zr", "Zr", "Zr", "Zr", "Zr", "Zr", "Zr", "Zr", "Zr", "Zr", "Zr", "Zr", "Zr", "Pb", "Pb", "Pb", "Pb", "Pb", "Pb", "Pb", "Pb", "Pb", "Pb", "Pb", "Pb", "Pb"], "cell": [[5.759, 0.0, 0.0], [0.0, 5.759, 0.0], [0.0, 0.0, 49.419265]], "positions": [[1.187684, 1.699473, 48.997126], [1.187684, 1.699473, 7.646328], [1.187684, 1.699473, 15.714794], [4.067184, 1.180027, 8.490605], [4.067184, 1.180027, 16.559071], [1.691816, 4.578973, 48.997126], [1.691816, 4.578973, 7.646328], [1.691816, 4.578973, 15.714794], [4.571316, 4.059527, 8.490605], [4.571316, 4.059527, 16.559071], [0.571064, 0.181458, 2.017117], [0.571064, 0.181458, 10.085583], [0.571064, 0.181458, 18.154049], [2.308436, 3.060958, 2.017117], [2.308436, 3.060958, 10.085583], [2.308436, 3.060958, 18.154049], [1.187684, 1.699473, 4.456372], [1.187684, 1.699473, 12.524838], [1.187684, 1.699473, 20.593304], [4.067184, 1.180027, 3.612094], [4.067184, 1.180027, 11.68056], [4.067184, 1.180027, 19.749026], [1.691816, 4.578973, 4.456372], [1.691816, 4.578973, 12.524838], [1.691816, 4.578973, 20.593304], [4.571316, 4.059527, 3.612094], [4.571316, 4.059527, 11.68056], [4.571316, 4.059527, 19.749026], [5.187936, 5.577542, 6.05135], [5.187936, 5.577542, 14.119816], [3.450564, 2.698042, 6.05135], [3.450564, 2.698042, 14.119816], [3.450564, 2.698042, 22.188282], [0.0, 0.0, -0.0], [0.0, 0.0, 8.068466], [0.0, 0.0, 16.136932], [2.8795, 2.8795, 8.068466], [2.8795, 2.8795, 16.136932], [0.0, 0.0, 4.034233], [0.0, 0.0, 12.102699], [0.0, 0.0, 20.171165], [2.8795, 2.8795, 4.034233], [2.8795, 2.8795, 12.102699], [2.8795, 2.8795, 20.171165], [2.932813, 5.525317, 2.017117], [2.932813, 5.525317, 10.085583], [2.932813, 5.525317, 18.154049], [5.705687, 2.645817, 2.017117], [5.705687, 2.645817, 10.085583], [5.705687, 2.645817, 18.154049], [2.826187, 0.233683, 6.05135], [2.826187, 0.233683, 14.119816], [0.053313, 3.113183, 6.05135], [0.053313, 3.113183, 14.119816], [0.053313, 3.113183, 22.188282], [1.181313, 1.696315, 24.021389], [1.181313, 1.696315, 32.400153], [1.181313, 1.696315, 40.778918], [4.060813, 1.183185, 24.544556], [4.060813, 1.183185, 32.92332], [4.060813, 1.183185, 41.302083], [4.060813, 1.183185, 0.261583], [1.698187, 4.575815, 24.021389], [1.698187, 4.575815, 32.400153], [1.698187, 4.575815, 40.778918], [4.577687, 4.062685, 24.544556], [4.577687, 4.062685, 32.92332], [4.577687, 4.062685, 41.302083], [4.577687, 4.062685, 0.261583], [0.366795, 0.053518, 26.377664], [0.366795, 0.053518, 34.756428], [0.366795, 0.053518, 43.135192], [2.512705, 2.933018, 26.377664], [2.512705, 2.933018, 34.756428], [2.512705, 2.933018, 43.135192], [1.181313, 1.696315, 28.733938], [1.181313, 1.696315, 37.112702], [1.181313, 1.696315, 45.491466], [4.060813, 1.183185, 28.210772], [4.060813, 1.183185, 36.589536], [4.060813, 1.183185, 44.9683], [1.698187, 4.575815, 28.733938], [1.698187, 4.575815, 37.112702], [1.698187, 4.575815, 45.491466], [4.577687, 4.062685, 28.210772], [4.577687, 4.062685, 36.589536], [4.577687, 4.062685, 44.9683], [5.392205, 5.705482, 22.188282], [5.392205, 5.705482, 30.567046], [5.392205, 5.705482, 38.94581], [5.392205, 5.705482, 47.324573], [3.246295, 2.825982, 30.567046], [3.246295, 2.825982, 38.94581], [3.246295, 2.825982, 47.324573], [0.0, 0.0, 24.282973], [0.0, 0.0, 32.661737], [0.0, 0.0, 41.0405], [2.8795, 2.8795, 24.282973], [2.8795, 2.8795, 32.661737], [2.8795, 2.8795, 41.0405], [2.8795, 2.8795, -0.0], [0.0, 0.0, 28.472354], [0.0, 0.0, 36.851118], [0.0, 0.0, 45.229882], [2.8795, 2.8795, 28.472354], [2.8795, 2.8795, 36.851118], [2.8795, 2.8795, 45.229882], [2.877151, 5.660586, 26.377664], [2.877151, 5.660586, 34.756428], [2.877151, 5.660586, 43.135192], [0.002349, 2.781086, 26.377664], [0.002349, 2.781086, 34.756428], [0.002349, 2.781086, 43.135192], [2.881849, 0.098414, 22.188282], [2.881849, 0.098414, 30.567046], [2.881849, 0.098414, 38.94581], [2.881849, 0.098414, 47.324573], [5.756651, 2.977914, 30.567046], [5.756651, 2.977914, 38.94581], [5.756651, 2.977914, 47.324573]]}, "structure_after_relaxing_A": {"symbols": ["O", "O", "O", "O", "O", "O", "O", "O", "O", "O", "O", "O", "O", "O", "O", "O", "O", "O", "O", "O", "O", "O", "O", "O", "O", "O", "O", "O", "O", "O", "O", "O", "O", "Sc", "Sc", "Sc", "Sc", "Sc", "Sc", "Sc", "Sc", "Sc", "Sc", "Sc", "La", "La", "La", "La", "La", "La", "La", "La", "La", "La", "La", "O", "O", "O", "O", "O", "O", "O", "O", "O", "O", "O", "O", "O", "O", "O", "O", "O", "O", "O", "O", "O", "O", "O", "O", "O", "O", "O", "O", "O", "O", "O", "O", "O", "O", "O", "O", "O", "O", "O", "Zr", "Zr", "Zr", "Zr", "Zr", "Zr", "Zr", "Zr", "Zr", "Zr", "Zr", "Zr", "Zr", "Pb", "Pb", "Pb", "Pb", "Pb", "Pb", "Pb", "Pb", "Pb", "Pb", "Pb", "Pb", "Pb"], "cell": [[5.759, 0.0, 0.0], [0.0, 5.759, 0.0], [0.0, 0.0, 49.419265]], "positions": [[1.149802, 1.755228, 49.226776], [1.187684, 1.699473, 7.646328], [1.184523, 1.701247, 15.712637], [4.067184, 1.180027, 8.490605], [4.05919, 1.17266, 16.551785], [1.764699, 4.644879, 49.224154], [1.691816, 4.578973, 7.646328], [1.691567, 4.579644, 15.717644], [4.571316, 4.059527, 8.490605], [4.568673, 4.061593, 16.563534], [0.54012, 0.16678, 2.034411], [0.571064, 0.181458, 10.085583], [0.562937, 0.178094, 18.15086], [2.346482, 3.036198, 2.025417], [2.308436, 3.060958, 10.085583], [2.325112, 3.05355, 18.151088], [1.185519, 1.706736, 4.450131], [1.187684, 1.699473, 12.524838], [1.101319, 1.767545, 20.511709], [4.068975, 1.18641, 3.633332], [4.067184, 1.180027, 11.68056], [4.073097, 1.202056, 19.725944], [1.701299, 4.585327, 4.445354], [1.691816, 4.578973, 12.524838], [1.638755, 4.536125, 20.516418], [4.570781, 4.058815, 3.637541], [4.571316, 4.059527, 11.68056], [4.554325, 4.069498, 19.79642], [5.189491, 5.575634, 6.05811], [5.187936, 5.577542, 14.119816], [3.450017, 2.697172, 6.059316], [3.450564, 2.698042, 14.119816], [3.394256, 2.863158, 22.239717], [0.021231, -0.04543, -0.010137], [0.0, 0.0, 8.068466], [-0.004513, 0.003685, 16.137061], [2.8795, 2.8795, 8.068466], [2.881541, 2.874961, 16.137346], [-0.006468, -0.002472, 4.040652], [0.0, 0.0, 12.102699], [-0.003263, 0.018061, 20.159358], [2.89142, 2.88192, 4.05695], [2.8795, 2.8795, 12.102699], [2.859636, 2.843032, 20.170033], [2.912705, 5.534798, 2.035394], [2.932813, 5.525317, 10.085583], [2.926265, 5.512935, 18.15288], [5.715029, 2.635725, 2.036836], [5.705687, 2.645817, 10.085583], [5.71013, 2.658086, 18.169419], [2.829107, 0.231994, 6.057369], [2.826187, 0.233683, 14.119816], [0.053545, 3.112559, 6.056303], [0.053313, 3.113183, 14.119816], [0.032324, 3.127853, 22.130142], [1.150959, 1.716047, 23.905406], [1.181313, 1.696315, 32.400153], [1.172056, 1.709523, 40.777113], [4.055483, 1.191584, 24.615591], [4.060813, 1.183185, 32.92332], [4.069041, 1.198181, 41.299577], [4.127931, 1.277379, 0.463433], [1.588766, 4.481621, 23.896075], [1.698187, 4.575815, 32.400153], [1.706459, 4.590596, 40.779196], [4.571636, 4.05872, 24.540919], [4.577687, 4.062685, 32.92332], [4.566983, 4.074994, 41.292672], [4.50127, 4.133611, 0.474237], [0.376933, -0.061707, 26.376005], [0.366795, 0.053518, 34.756428], [0.378327, 0.103446, 43.127108], [2.515468, 2.949629, 26.375652], [2.512705, 2.933018, 34.756428], [2.496936, 2.969435, 43.122504], [1.193089, 1.684252, 28.735098], [1.181313, 1.696315, 37.112702], [1.18235, 1.711043, 45.442518], [4.054898, 1.177597, 28.208725], [4.060813, 1.183185, 36.589536], [4.116369, 1.249448, 44.929395], [1.689218, 4.56729, 28.753225], [1.698187, 4.575815, 37.112702], [1.70533, 4.59807, 45.448505], [4.570627, 4.069682, 28.203733], [4.577687, 4.062685, 36.589536], [4.519918, 4.123147, 44.940311], [5.332686, 5.598275, 22.241943], [5.390684, 5.681648, 30.564539], [5.392205, 5.705482, 38.94581], [5.45889, 5.934549, 47.315099], [3.254953, 2.831997, 30.566117], [3.246295, 2.825982, 38.94581], [3.167162, 3.000559, 47.315571], [-0.019247, 0.050244, 24.278358], [0.0, 0.0, 32.661737], [-0.003671, -0.008655, 41.041273], [2.88485, 2.877045, 24.263237], [2.8795, 2.8795, 32.661737], [2.879837, 2.87523, 41.031702], [2.870307, 2.846053, -0.036047], [0.008412, 0.021812, 28.468444], [0.0, 0.0, 36.851118], [-0.015785, -0.045925, 45.235612], [2.869221, 2.884643, 28.467114], [2.8795, 2.8795, 36.851118], [2.88357, 2.846324, 45.195152], [2.905001, 5.681817, 26.417422], [2.877151, 5.660586, 34.756428], [2.862805, 5.606765, 43.127029], [-0.021938, 2.926161, 26.36891], [0.002349, 2.781086, 34.756428], [0.003002, 2.69988, 43.127679], [2.823808, 0.065798, 22.101783], [2.881642, 0.102802, 30.57366], [2.881849, 0.098414, 38.94581], [2.830447, -0.167652, 47.315318], [5.74866, 3.010184, 30.576272], [5.756651, 2.977914, 38.94581], [5.788121, 2.636034, 47.31338]]}}, "run_times": ["r²SCAN relaxation of a strained layer in the DFT code, 4 runs (20 atoms): 31 to 65 s each on 16 vCPUs (AMD EPYC, Intel Xeon).", "r²SCAN bands and permittivity of a strained layer in the DFT code, 2 runs (20 atoms): 62 to 120 s each on 16 vCPUs (AMD EPYC, Intel Xeon).", "r²SCAN, HSE06, dielectric-dependent hybrid and spin–orbit levels of a strained layer in the DFT code, 2 runs (20 atoms): 194 to 383 s each on 16 vCPUs (AMD EPYC, Intel Xeon).", "r²SCAN relaxation of the superlattice (120 atoms): 681 s on 16 vCPUs (Intel Xeon)."]}